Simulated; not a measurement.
{"material": "amorphous Si₁₉Ge₁₆Se₆₅", "family": "infrared chalcogenide glasses", "design": {"base": "Se", "second": "Si", "second_percent": 19, "third": "Ge", "third_percent": 16, "fourth": null, "fourth_percent": 0}, "nominal_atomic_percent": {"Ge": 16.0, "Se": 65.0, "Si": 19.0}, "method": "One cell of this glass, which learned potentials quenched from the melt and DFT then relaxed. One cell's values scatter about the glass's. The melts were cooled under a load, which was chosen to bring six trial glasses near their measured densities. So fast a quench leaves more disorder than a real glass has, and the composition may really crystallise or unmix. VASP then calculated the cells in r²SCAN+rVV10 at one k-point, without spin. A cell counts as relaxed if no force is over 0.15 eV/Å. A learned potential proposes how the ions follow a strain or a field, and directions in which it slides are pinned. That can leave one cell's modulus a fifth too high. The moduli are Voigt's averages, an upper bound. Neighbours are counted within 0.4 Å of the sum of their covalent radii but not across four-membered rings, and their means are over the atoms. The mean bond length averages each kind of bond's median. The formation energy is from the elements' crystals and molecules, whose runs had their own cutoff and k-meshes, with no correction. The electrons' responses are plain r²SCAN's. The spectrum is of independent electrons on a finer mesh, with the empty bands raised by HSE06's shift. Tauc's line is fitted where α is 100,000 to 400,000 per cm. The index is at 1550 nm, from that spectrum alone. The index leaves out the defects' absorption, below the Tauc gap or under 0.25 eV in r²SCAN. A nearly gapless cell's index can be a fifth from the others'.", "check_against_measurements": {"summary": "Against measurements on chalcogenide films and glasses, this method's mean error, and its root-mean-square error in a change, were: density 3% low and 4% (32 cases, and 1 with no value); Young's modulus 14% low and 20% (32 cases); index 7% high and 11% (18 cases); dielectric constant κ 4% high and 24% (8 cases, and 2 with no value); Tauc gap 22% low and 29% (27 cases). Over amorphous materials of all sorts, they were 1% high and 2% for 50 bond lengths, and 1% high and 13% for 53 coordination numbers. Between like materials the Tauc gap did no better than predicting no change. There were too few cases to judge dielectric constant κ. No formation energy or thermal conductivity was compared.", "properties": {"density": {"bar": "met", "least_change_taken_as_resolved": "10%"}, "Young's modulus": {"bar": "missed, with an error in a change of 20%, against a bar of 13% and 44% for predicting no change", "least_change_taken_as_resolved": "22%"}, "refractive index": {"bar": "missed, with an error in a change of 11%, against a bar of 3.5% and 22% for predicting no change", "least_change_taken_as_resolved": "13%"}, "mean bond length": {"bar": "missed, with an error in a change of 2.7% among films, against a bar of 2% and 22% for predicting no change", "least_change_taken_as_resolved": "4%"}, "mean coordination number": {"bar": "missed, with an error in a change of 13% (15% among films), against a bar of 10% and 69% for predicting no change", "least_change_taken_as_resolved": "17%"}}, "failed": {"Tauc gap, between like materials": "an error in a change of 29%, against a bar of 9% and 24% for predicting no change"}}, "atoms_in_the_cell": {"Ge": 16, "Se": 65, "Si": 19}, "density_g_per_cm3": 3.839, "youngs_modulus_gpa": 15.332, "mean_coordination": 2.66, "mean_bond_length_angstrom": 2.333, "formation_energy_ev_per_atom": -0.303, "bulk_modulus_gpa": 12.669, "shear_modulus_gpa": 5.904, "failures": [], "structure_from_the_learned_potential": {"cubic_cell_side_angstrom": 14.374, "positions_angstrom": {"Ge": [[9.14, 9.557, 2.058], [13.162, 9.23, 5.864], [3.418, 11.051, 7.963], [6.921, 0.77, 5.075], [10.521, 6.605, 4.412], [8.809, 3.65, 4.055], [2.663, 3.533, 10.768], [5.035, 8.695, 14.368], [10.504, 0.394, 12.359], [12.03, 14.06, 7.457], [2.447, 6.781, 5.228], [0.401, 9.969, 12.343], [4.592, 7.397, 7.966], [13.114, 13.906, 11.004], [6.871, 14.22, 12.177], [8.853, 13.012, 0.628]], "Se": [[1.403, 5.227, 1.012], [6.466, 0.375, 7.415], [0.694, 3.485, 6.97], [4.845, 0.549, 11.56], [11.784, 12.477, 5.68], [3.089, 4.611, 4.624], [3.458, 6.995, 12.712], [2.843, 0.759, 6.467], [2.318, 6.809, 7.581], [11.58, 5.261, 6.147], [3.758, 8.547, 4.324], [6.383, 2.883, 4.271], [0.968, 11.219, 3.993], [11.913, 1.89, 6.563], [12.342, 1.689, 11.61], [13.942, 7.637, 13.079], [13.766, 3.511, 3.58], [4.95, 9.528, 8.896], [11.524, 4.872, 9.768], [8.349, 4.096, 7.73], [13.192, 7.788, 7.91], [1.857, 9.325, 1.19], [8.952, 3.42, 1.511], [3.836, 3.309, 12.818], [5.816, 6.211, 9.626], [8.956, 10.765, 14.007], [9.146, 7.485, 8.184], [9.855, 13.746, 8.356], [1.852, 8.686, 10.399], [6.64, 8.555, 12.161], [0.334, 7.487, 4.242], [4.918, 11.048, 13.737], [1.517, 1.564, 10.122], [11.42, 4.742, 13.478], [0.757, 13.382, 12.2], [9.518, 12.187, 2.793], [13.074, 10.31, 10.566], [10.394, 7.967, 11.879], [6.786, 9.874, 2.874], [1.126, 10.569, 7.458], [7.459, 12.101, 11.065], [8.096, 11.403, 6.012], [6.04, 6.861, 6.168], [10.651, 0.107, 0.348], [6.772, 13.981, 0.222], [11.168, 12.661, 11.477], [5.98, 13.486, 3.563], [13.923, 13.576, 8.776], [4.897, 4.978, 1.292], [3.952, 3.625, 8.764], [8.185, 5.211, 11.732], [9.252, 0.543, 4.852], [0.751, 4.983, 10.913], [8.365, 6.958, 0.639], [13.965, 1.39, 0.617], [8.262, 6.13, 4.128], [13.393, 11.933, 0.824], [3.834, 12.909, 9.393], [11.641, 6.17, 2.308], [2.322, 13.143, 1.001], [8.56, 1.391, 11.521], [0.195, 0.256, 4.37], [10.879, 8.871, 4.893], [2.859, 2.007, 2.395], [4.236, 11.947, 5.938]], "Si": [[0.57, 1.762, 2.688], [2.994, 4.295, 2.381], [7.332, 6.122, 7.909], [7.474, 11.789, 3.851], [10.17, 5.474, 7.964], [9.618, 13.092, 6.187], [3.284, 5.14, 14.064], [2.274, 2.243, 8.067], [0.312, 13.672, 0.04], [6.958, 10.78, 12.795], [10.038, 5.26, 0.939], [1.045, 11.406, 1.721], [10.434, 5.669, 11.62], [1.747, 9.158, 3.47], [4.424, 13.75, 7.352], [8.454, 7.223, 12.762], [0.03, 9.309, 9.055], [1.252, 6.972, 11.848], [13.9, 2.174, 5.461]]}}, "structure_relaxed_by_dft": {"cubic_cell_side_angstrom": 14.348, "positions_angstrom": {"Ge": [[9.146, 9.502, 2.065], [13.154, 9.229, 5.851], [3.393, 11.021, 7.96], [6.889, 0.763, 5.072], [10.495, 6.589, 4.374], [8.795, 3.63, 4.023], [2.71, 3.53, 10.737], [5.071, 8.682, 0.001], [10.491, 0.401, 12.334], [12.015, 14.042, 7.477], [2.427, 6.769, 5.24], [0.424, 9.953, 12.344], [4.581, 7.386, 7.95], [13.11, 13.884, 10.989], [6.852, 14.209, 12.152], [8.863, 12.959, 0.631]], "Se": [[1.409, 5.246, 1.051], [6.435, 0.369, 7.413], [0.683, 3.48, 6.958], [4.799, 0.534, 11.604], [11.768, 12.463, 5.695], [3.07, 4.594, 4.647], [3.466, 6.989, 12.693], [2.807, 0.72, 6.458], [2.297, 6.808, 7.593], [11.591, 5.273, 6.104], [3.738, 8.512, 4.294], [6.357, 2.874, 4.253], [0.962, 11.197, 3.984], [11.864, 1.9, 6.594], [12.34, 1.697, 11.597], [13.923, 7.605, 13.078], [13.698, 3.515, 3.569], [4.943, 9.515, 8.891], [11.517, 4.858, 9.728], [8.348, 4.08, 7.692], [13.109, 7.808, 7.9], [1.846, 9.316, 1.165], [8.921, 3.407, 1.471], [3.859, 3.312, 12.805], [5.813, 6.197, 9.61], [8.963, 10.731, 13.94], [9.136, 7.475, 8.138], [9.834, 13.726, 8.37], [1.844, 8.703, 10.401], [6.6, 8.558, 12.14], [0.313, 7.471, 4.244], [4.908, 11.028, 13.71], [1.514, 1.584, 10.112], [11.4, 4.678, 13.433], [0.775, 13.349, 12.182], [9.528, 12.15, 2.805], [13.039, 10.264, 10.576], [10.389, 7.941, 11.842], [6.79, 9.833, 2.893], [1.104, 10.535, 7.42], [7.461, 12.1, 11.025], [8.092, 11.375, 6.014], [6.019, 6.861, 6.14], [10.673, 0.073, 0.347], [6.782, 13.94, 0.208], [11.163, 12.633, 11.452], [5.958, 13.451, 3.56], [13.927, 13.547, 8.769], [4.9, 4.962, 1.317], [3.974, 3.593, 8.705], [8.17, 5.196, 11.693], [9.224, 0.555, 4.869], [0.79, 4.978, 10.896], [8.321, 6.952, 0.605], [13.938, 1.42, 0.603], [8.239, 6.116, 4.085], [13.342, 11.946, 0.845], [3.828, 12.868, 9.397], [11.613, 6.201, 2.261], [2.31, 13.144, 1.018], [8.547, 1.408, 11.508], [0.153, 0.267, 4.366], [10.884, 8.856, 4.818], [2.848, 1.999, 2.426], [4.227, 11.892, 5.924]], "Si": [[0.553, 1.773, 2.687], [2.995, 4.288, 2.407], [7.317, 6.109, 7.878], [7.471, 11.767, 3.844], [10.165, 5.466, 7.922], [9.596, 13.076, 6.193], [3.285, 5.135, 14.054], [2.265, 2.232, 8.044], [0.309, 13.673, 0.041], [6.955, 10.785, 12.761], [10.013, 5.241, 0.908], [1.027, 11.396, 1.717], [10.421, 5.638, 11.583], [1.73, 9.135, 3.442], [4.403, 13.701, 7.343], [8.428, 7.221, 12.703], [0.011, 9.297, 9.044], [1.261, 6.963, 11.837], [13.836, 2.186, 5.464]]}}, "run_times": ["melt and quench on a learned NEP in LAMMPS, and an anneal on PET-MAD-S 1.6, 6 runs (100 atoms): 1,213 to 1,280 s each on 4 vCPUs (AMD EPYC).", "r²SCAN+rVV10 relaxation in VASP, 6 runs (100 atoms): 277 to 1,746 s each on 16 vCPUs (AMD EPYC, Intel Xeon).", "r²SCAN response to a field in VASP, 4 runs (100 atoms): 1,897 to 3,543 s each on 16 vCPUs (AMD EPYC).", "r²SCAN+rVV10 force constants in VASP, 4 runs (100 atoms): 544 to 1,170 s each on 16 vCPUs (AMD EPYC).", "r²SCAN+rVV10 elastic constants in VASP, 5 runs (100 atoms): 729 to 1,521 s each on 16 vCPUs (AMD EPYC, Intel Xeon).", "HSE06 levels in VASP, 4 runs (100 atoms): 163 to 357 s each on 16 vCPUs (AMD EPYC).", "r²SCAN optical spectrum in VASP, 4 runs (100 atoms): 421 to 674 s each on 16 vCPUs (AMD EPYC).", "r²SCAN+rVV10 elastic constants in VASP, with no result: 874 s on 16 vCPUs (Intel Xeon)."]}